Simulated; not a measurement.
{"formula": "Th2Ge", "space_group": "I4/mcm", "property": "orbital make-up of the electronic states", "method": {"name": "r²SCAN, with Löwdin's projections of the states", "program": "our DFT code", "known_error": "In our tests on 61 crystals, our DFT code and VASP agreed within 0.05 eV on a centre and 1 point on a share nine times in ten, but another choice of orbitals often changes a share by 10 to 60% of itself, and typically moves a centre by 0.1 eV, or by 0.3 for an early metal's d and 0.7 for a metal's p."}, "notes": ["Our DFT code projects the states on free atoms' orbitals, made orthogonal by Löwdin's method, and our own script averages over energy, so counts and shares are approximate.", "A shell's centre is the mean energy of the middle 80% of its filled states, over all its element's atoms, and its marks are the means around their 10% and 90% points. Its count includes its share of the bonds, so a formally empty shell has one too.", "Energies are from the Fermi level, and states are counted down to −12 eV, or −17 for Th 6d, Ge 4s and Ge 4p. A shell may have gaps between its marks, so its centre is a mean and needn't be a level. Weight in a distant band can pull a mark far out, and the centre too.", "Densities of states are of both spins, and are converged to about 5%, except beside narrow peaks and in dips. Those at the Fermi level are averaged over about 0.1 eV, so beside a steep edge they take in its tail.", "The rest of the states lies in shells that aren't named, such as most elements' outer s, or in no orbital, as between the atoms. Most metals' empty p shells aren't projected on, so their neighbours' counts and shares take in part of that weight.", "The d shell of Th is wide enough to take in part of the neighbours' states, so its weight in the filled states and at the Fermi level can be too high.", "The f shell of Th is empty in the free atom, so its count is mixed in from other states, and its weight in the filled states and at the Fermi level depends much on the projection.", "These states are calculated without spin–orbit coupling, which would split Th 5f and Th 6d."], "values": {"filled_shells": {"Th 6d": {"electrons_per_atom": 2.9, "centre_eV": -1.51, "lower_mark_eV": -4.7, "upper_mark_eV": -0.4}, "Th 5f": {"electrons_per_atom": 0.4, "centre_eV": -1.18, "lower_mark_eV": -3.5, "upper_mark_eV": -0.2}, "Ge 4s": {"electrons_per_atom": 1.3, "centre_eV": -8.26, "lower_mark_eV": -9.3, "upper_mark_eV": -5.2}, "Ge 4p": {"electrons_per_atom": 2.7, "centre_eV": -2.29, "lower_mark_eV": -4.0, "upper_mark_eV": -0.8}}, "states_at_the_fermi_level_per_eV_per_atom": 0.6, "mean_states_per_eV_per_atom_in_ranges_from_the_fermi_level": {"−1.5 to 0 eV": 1.13, "−0.3 to 0 eV": 0.64, "0 to 0.3 eV": 0.58, "0 to 1.5 eV": 1.07}, "shares_at_the_fermi_level_percent": {"Th 6d": 61, "Th 5f": 18, "Ge 4p": 9, "Ge 4s": 1, "the rest": 11}, "states_at_the_fermi_level_per_eV_per_atom_of_its_element": {"Th 6d": 0.54, "Th 5f": 0.16, "Ge 4s": 0.018, "Ge 4p": 0.16}}, "structure": {"cell": {"a": 7.429, "c": 6.084}, "sites": [["Th", "8h", 0.1636, 0.6636, 0], ["Ge", "4a", 0, 0, 0.25]], "relaxed_in": "r²SCAN", "starting_structure": "a calculated one from the Materials Project"}, "ground_state": {"method": "r²SCAN", "program": "our DFT code", "energy_above_hull_meV_per_atom": 0, "magnetic_order": "none"}, "notes_on_the_results": {"notes": ["Within 1.5 eV of the Fermi level the density of states, per eV and atom and averaged over about 0.1 eV, is highest (2.17) at the upper end of that range. Within 1.5 eV of the Fermi level it is lowest (0.58) at +0.10 eV."]}, "run_times": {"this_property": ["Our DFT code, r²SCAN single point with density of states (6 atoms, 8×8×8 k-mesh, 14×14×14 k-mesh for the density of states): 16 s on 16 vCPUs (AMD EPYC)."]}}